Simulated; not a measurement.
{"property": "hyperfine couplings of a paramagnetic defect, as ESR and ENDOR would see them", "host": "wurtzite AlN", "formula": "AlN", "defect": "Hf on a site of Al next to Li on a site of Al", "symbol": "Hf_Al–Li_Al", "charge": 1, "spin_S": "1", "method": "Every coupling is calculated by DFT, and not measured, in the plane-wave PAW program VASP 6.6.1 (a patched build), with the tensors as in Szász, Hornos, Marsman and Gali (Phys. Rev. B 88, 075202). Each is under its method's name: the screened hybrid HSE06; DD-PBE0, an unscreened hybrid with a share of 1/ε∞ = 0.236 of exact exchange (with ε∞ from r²SCAN in our DFT code); the meta-GGA r²SCAN; or the GGA PBEsol. With less exact exchange a trapped carrier tends to spread further. The cell has 160 sites, on r²SCAN's lattice from our DFT code, with the Γ point alone, a cutoff of 435 eV and the PAW files Al_GW, Hf_sv, Li_sv_GW and N. The starting structure and the spin came from an earlier search over sites, shapes and spins, in r²SCAN and HSE06 in our DFT code. HSE06 relaxed it at that spin, aiming at forces under 0.05 eV/Å. Each method was then made self-consistent at that one structure and spin, from HSE06's orbitals. To show the one k-point's error, which is probably smaller in the hybrids, PBEsol was also run on a 2×2×2 Monkhorst–Pack mesh. The contact term includes VASP's perturbative term for the core's polarisation at N, which VASP finds with a GGA's potential in every method. It leaves out the frozen core's polarisation at Al and Hf. No quadrupole coupling is given for Hf, as the field gradient there depends too much on the PAW file or on spin–orbit coupling. No zero-field splitting is given, since this method can't give one for spins on heavier atoms or on separate anions. The calculation is scalar-relativistic, with no spin–orbit coupling, and so has no g shift and no orbital term. It has no vibrations either. Nuclear spins, moments and abundances are from EasySpin's table, after Stone (IAEA INDC(NDS)-0658 and 0650).", "lab_check": "For nuclei other than transition-metal guests' own, the method passed its check against 73 measured couplings of 45 centres: HSE06's median error in a coupling's size was 7%, with 65 within 30%. DD-PBE0's was 7%, r²SCAN's 10% and PBEsol's 19%. HSE06's median error in 16 measured quadrupole couplings' sizes was 8%, and 58 of 71 centres had the point group of their source's model. Signs weren't checked, and many of the measured values were read from abstracts or from others' tables. Another 8 measured centres have no finished calculation.", "known_error": "In tests in HSE06 on a few centres, the largest coupling of the atom with the most spin changed by up to 7% in a cell twice as large (5 centres, in SiC, AlN, Si₃N₄ and HfO₂), by up to 3% with a higher cutoff and finer grids (9 centres), and by under 1% when relaxed further (10). In the first two of those tests, weaker couplings changed by up to 11% and 6%. All of those were at the Γ point. For five more centres in smaller cells of InGaZnO₄, In₂O₃ and ZnO, three of them at a mean-value point, the higher cutoff and finer grids changed none by over 4%. In narrower gaps the spin reaches further, and the errors are larger: for Se⁺ in Si, in PBEsol, 512 sites on a mesh changed the nearest Si's coupling by about 20%, and a weaker one by over a factor of two. Each PAW file was tested on a few small radicals or free ions, against all-electron X2C in PySCF in the same functional, with the coupling's operator by our own code. Each isotope below has VASP's error in a for the worst test with s-like spin, and for the worst with pure p or d spin, whose a comes from polarisation alone, where there was such a test. Those errors are percentages of the all-electron HSE06 value, and a positive one lies on the side away from zero. With p or d spin, much of r²SCAN's and PBEsol's difference from HSE06 in a is this error in the core's treatment, so b and the atoms' spins compare the functionals more fairly. The field gradients weren't tested in that way. Quadrupole couplings of B, Zn, Ga, Ge and In may be somewhat off. Searching 61 defects again, with three times the random moves, found a lower state at 7 of their 183 stable charges (4%).", "definitions": "Couplings are for H = S·A·I, with the state's whole spin S, and include the sign of the isotope's magnetic moment. The isotropic part a is the contact term. The axial part b is half of the dipolar principal value of largest size, so an axial tensor has a + 2b along its axis and a − b across it. At g = 2, 28.0 MHz splits a line by 1 mT. Vzz is the electric field gradient's principal value of largest size, and η is |Vxx − Vyy|/|Vzz|. In the methods other than HSE06, b and Vzz are from the principal values whose axes lie nearest to HSE06's. An atom's spin is the net spin, in electrons, of all the space that is nearer to it than to any other atom, so a vacancy's is shared among its neighbours. The parts by angular momentum are those within its PAW sphere, which misses much of a diffuse orbital and can take in some of a neighbour's. Places are in Å from the defect's middle. They and the axes are in the Cartesian frame of the primitive cell below. A small v is a vacancy.", "notes": ["The quadrupole coupling of Al may be somewhat too small, through its PAW file.", "The quadrupole coupling of Li may be somewhat too large. "], "structure_in_HSE06": {"in_words": "One Li lies on a 4-fold site of Al, with 4 N at 1.93 to 2.14 Å. One Hf lies on a 4-fold site of Al, with 5 N at 1.99 to 2.82 Å. Those two atoms are 2.94 Å apart.", "atoms_as_element_x_y_z_spin": ["Li -0.75 0.43 -1.19 0.09", "Hf 0.75 -0.43 1.19 0.00", "N 0.88 -0.51 -1.63 0.02", "N -0.94 0.54 0.78 0.06", "N 2.47 0.53 0.73 0.00", "N 0.77 -2.41 0.73 0.00", "N 0.78 -0.45 3.28 0.00", "N -2.54 -0.57 -1.78 0.76", "N -0.78 2.49 -1.78 0.76"]}, "spin_on_all_atoms_by_element": {"HSE06": {"Al": 0.01, "Hf": 0.0, "Li": 0.09, "N": 1.91}, "DD-PBE0": {"Al": 0.01, "Hf": 0.0, "Li": 0.09, "N": 1.9}, "r²SCAN": {"Al": 0.0, "Hf": 0.0, "Li": 0.08, "N": 1.92}, "PBEsol": {"Al": 0.04, "Hf": 0.01, "Li": 0.07, "N": 1.89}, "PBEsol on the mesh": {"Al": 0.04, "Hf": 0.01, "Li": 0.07, "N": 1.88}}, "isotopes": {"⁷Li": {"I": "3/2", "γ/2π_MHz/T": 16.548, "Q_barn": -0.04, "natural_abundance_percent": 92.41, "tests_on_radicals": {"with s-like spin": {"all_electron_a_in_HSE06_MHz": 385, "VASP's_error_percent": {"HSE06": -5, "r²SCAN": -7, "PBEsol": -4}}}}, "¹⁷⁷Hf": {"I": "7/2", "γ/2π_MHz/T": 1.728, "Q_barn": 3.37, "natural_abundance_percent": 18.6, "tests_on_radicals": {"with pure d spin": "none", "with s-like spin": {"all_electron_a_in_HSE06_MHz": 511, "VASP's_error_percent": {"HSE06": 10, "r²SCAN": 10, "PBEsol": 12}}, "VASP's_error_in_b_in_HSE06_percent": -7}}, "¹⁴N": {"I": "1", "γ/2π_MHz/T": 3.078, "Q_barn": 0.02044, "natural_abundance_percent": 99.632, "tests_on_radicals": {"with s-like spin": {"all_electron_a_in_HSE06_MHz": 127, "VASP's_error_percent": {"HSE06": 2, "r²SCAN": 13, "PBEsol": 5}}, "with pure p spin": {"all_electron_a_in_HSE06_MHz": 26.2, "VASP's_error_percent": {"HSE06": 6, "r²SCAN": 67, "PBEsol": 22}}, "VASP's_error_in_b_in_HSE06_percent": 3}}, "²⁷Al": {"I": "5/2", "γ/2π_MHz/T": 11.103, "Q_barn": 0.1466, "natural_abundance_percent": 100.0, "tests_on_radicals": {"with s-like spin": {"all_electron_a_in_HSE06_MHz": 640, "VASP's_error_percent": {"HSE06": -1, "r²SCAN": -5, "PBEsol": 0}}, "with pure p spin": {"all_electron_a_in_HSE06_MHz": -118, "VASP's_error_percent": {"HSE06": 4, "r²SCAN": 11, "PBEsol": -4}}, "VASP's_error_in_b_in_HSE06_percent": 0}}}, "about_the_shells": "No symmetry was imposed on the runs. The approximate point group has those of the crystal's operations that keep the nearby atoms within 0.07 Å (0.2 Å in a flexible network, if its bonds match), and the main spins and their couplings within 15%, in HSE06 or on a mesh if one was run. Spins and tensors are averaged over it, since the supercell and its k-point often have less symmetry than the defect. Where they split like nuclei by more than that, the group found is too low. A shell is the nuclei of one element that lie about as far from the defect's middle and whose principal values match within about 5% of the largest, by symmetry or by chance. Its values are their mean, and its place, neighbours and axis are those of one of them. Only the defect's own atoms, those with the most spin and the most strongly coupled are given, and none that lies nearly as close to the defect's image in the next cell. The values are for one frozen structure, whose spin can be gathered on fewer atoms than ESR finds. A real centre that hops or tunnels between like distortions shows their average, and one on another of the host's sites may differ.", "approximate_point_group": "Cs", "shells": [{"nucleus": "⁷Li", "count": 1, "role": "the defect's own", "place_Å": "-0.75 0.43 -1.19", "from_the_nearest_atom_with_the_most_spin_Å": 2.14, "neighbours": "4 N at 1.93 to 2.14 Å", "spin_on_each_atom": {"HSE06": 0.088, "DD-PBE0": 0.087, "r²SCAN": 0.078, "PBEsol": 0.07, "PBEsol on the mesh": 0.072}, "spin_in_its_sphere_in_HSE06": {"s": 0.001, "p": 0.01}, "isotropic_a_MHz": {"HSE06": 6.61, "DD-PBE0": 6.52, "PBEsol": -1.19, "PBEsol on the mesh": 0.38}, "axial_b_MHz": {"HSE06": -1.99, "DD-PBE0": -1.98, "r²SCAN": -1.87, "PBEsol": -1.45, "PBEsol on the mesh": -1.43}, "principal_values_in_HSE06_MHz": [10.6, 6.62, 2.64], "quadrupole_coupling_eQVzz/h_MHz": {"HSE06": 0.28, "DD-PBE0": 0.28, "r²SCAN": 0.27, "PBEsol": 0.22, "PBEsol on the mesh": 0.23}, "η_in_HSE06": 0.68}, {"nucleus": "¹⁷⁷Hf", "count": 1, "role": "the defect's own", "place_Å": "0.75 -0.43 1.19", "from_the_nearest_atom_with_the_most_spin_Å": 4.43, "neighbours": "5 N at 1.99 to 2.82 Å", "spin_on_each_atom": {"HSE06": 0.003, "DD-PBE0": 0.003, "r²SCAN": 0.004, "PBEsol": 0.008, "PBEsol on the mesh": 0.007}, "spin_in_its_sphere_in_HSE06": {"p": 0.001, "d": 0.003}, "isotropic_a_MHz": {"HSE06": -0.05, "DD-PBE0": -0.02, "r²SCAN": -0.02, "PBEsol": -0.6, "PBEsol on the mesh": -0.4}, "axial_b_MHz": {"HSE06": 0.49, "DD-PBE0": 0.51, "r²SCAN": 0.75, "PBEsol": 1.22, "PBEsol on the mesh": 1.32}, "principal_values_in_HSE06_MHz": [0.94, -0.61, -0.46], "axis_of_b_in_HSE06": "0.78 -0.45 -0.44"}, {"nucleus": "¹⁴N", "count": 2, "role": "the one with the most spin in HSE06", "place_Å": "-2.54 -0.57 -1.78", "neighbours": "3 Al at 1.89 to 1.91 Å and 1 Li at 2.14 Å", "spin_on_each_atom": {"HSE06": 0.762, "DD-PBE0": 0.759, "r²SCAN": 0.716, "PBEsol": 0.598, "PBEsol on the mesh": 0.602}, "spin_in_its_sphere_in_HSE06": {"s": 0.017, "p": 0.501}, "isotropic_a_MHz": {"HSE06": 9.83, "DD-PBE0": 9.57, "r²SCAN": 20.5, "PBEsol": 6.55, "PBEsol on the mesh": 6.64}, "core's_part_of_a_in_HSE06_MHz": -17.6, "axial_b_MHz": {"HSE06": 17.8, "DD-PBE0": 17.8, "r²SCAN": 17.0, "PBEsol": 13.7, "PBEsol on the mesh": 13.8}, "principal_values_in_HSE06_MHz": [45.4, -8.08, -7.86], "axis_of_b_in_HSE06": "0.81 0.46 0.36", "quadrupole_coupling_eQVzz/h_MHz": {"HSE06": 5.7, "DD-PBE0": 5.69, "r²SCAN": 5.31, "PBEsol": 4.24, "PBEsol on the mesh": 4.3}, "η_in_HSE06": 0.01}, {"nucleus": "²⁷Al", "count": 2, "place_Å": "-2.39 3.18 -1.08", "from_the_nearest_atom_with_the_most_spin_Å": 1.89, "neighbours": "4 N at 1.87 to 1.89 Å", "spin_on_each_atom": {"HSE06": -0.002, "DD-PBE0": -0.002, "r²SCAN": -0.004, "PBEsol": 0.0, "PBEsol on the mesh": 0.0}, "spin_in_its_sphere_in_HSE06": {"s": -0.003, "p": -0.005, "d": 0.004}, "isotropic_a_MHz": {"HSE06": -14.2, "DD-PBE0": -14.2, "r²SCAN": -14.1, "PBEsol": -11.3, "PBEsol on the mesh": -11.2}, "axial_b_MHz": {"HSE06": 0.57, "DD-PBE0": 0.57, "r²SCAN": 0.43, "PBEsol": 0.41, "PBEsol on the mesh": 0.4}, "principal_values_in_HSE06_MHz": [-15.0, -14.6, -13.1], "axis_of_b_in_HSE06": "0.82 -0.38 -0.44", "quadrupole_coupling_eQVzz/h_MHz": {"HSE06": 3.94, "DD-PBE0": 3.93, "r²SCAN": 3.49, "PBEsol": 3.12, "PBEsol on the mesh": 3.12}, "η_in_HSE06": 0.52}, {"nucleus": "²⁷Al", "count": 2, "place_Å": "0.85 3.17 -1.09", "from_the_nearest_atom_with_the_most_spin_Å": 1.89, "neighbours": "4 N at 1.87 to 1.89 Å", "spin_on_each_atom": {"HSE06": -0.002, "DD-PBE0": -0.002, "r²SCAN": -0.004, "PBEsol": 0.001, "PBEsol on the mesh": 0.001}, "spin_in_its_sphere_in_HSE06": {"s": -0.003, "p": -0.005, "d": 0.004}, "isotropic_a_MHz": {"HSE06": -13.8, "DD-PBE0": -13.7, "r²SCAN": -13.7, "PBEsol": -11.0, "PBEsol on the mesh": -10.7}, "axial_b_MHz": {"HSE06": 0.59, "DD-PBE0": 0.59, "r²SCAN": 0.46, "PBEsol": 0.49, "PBEsol on the mesh": 0.49}, "principal_values_in_HSE06_MHz": [-14.6, -14.2, -12.6], "axis_of_b_in_HSE06": "0.88 0.29 0.39", "quadrupole_coupling_eQVzz/h_MHz": {"HSE06": 3.9, "DD-PBE0": 3.89, "r²SCAN": 3.42, "PBEsol": 3.0, "PBEsol on the mesh": 2.99}, "η_in_HSE06": 0.74}, {"nucleus": "²⁷Al", "count": 2, "place_Å": "-2.33 -0.46 -3.68", "from_the_nearest_atom_with_the_most_spin_Å": 1.91, "neighbours": "4 N at 1.87 to 1.91 Å", "spin_on_each_atom": {"HSE06": 0.001, "DD-PBE0": 0.001, "r²SCAN": -0.001, "PBEsol": 0.003, "PBEsol on the mesh": 0.003}, "spin_in_its_sphere_in_HSE06": {"s": -0.003, "p": -0.004, "d": 0.004}, "isotropic_a_MHz": {"HSE06": -12.2, "DD-PBE0": -12.1, "r²SCAN": -12.4, "PBEsol": -9.87, "PBEsol on the mesh": -10.0}, "axial_b_MHz": {"HSE06": 0.77, "DD-PBE0": 0.77, "r²SCAN": 0.64, "PBEsol": 0.6, "PBEsol on the mesh": 0.62}, "principal_values_in_HSE06_MHz": [-13.1, -12.8, -10.6], "axis_of_b_in_HSE06": "-0.26 -0.11 0.96", "quadrupole_coupling_eQVzz/h_MHz": {"HSE06": 6.47, "DD-PBE0": 6.46, "r²SCAN": 5.93, "PBEsol": 5.34, "PBEsol on the mesh": 5.34}, "η_in_HSE06": 0.06}, {"nucleus": "¹⁴N", "count": 1, "place_Å": "-0.94 0.54 0.78", "from_the_nearest_atom_with_the_most_spin_Å": 3.22, "neighbours": "2 Al at 1.85 Å, 1 Li at 1.98 Å and 1 Hf at 1.99 Å", "spin_on_each_atom": {"HSE06": 0.061, "DD-PBE0": 0.062, "r²SCAN": 0.082, "PBEsol": 0.11, "PBEsol on the mesh": 0.119}, "spin_in_its_sphere_in_HSE06": {"s": 0.003, "p": 0.044}, "isotropic_a_MHz": {"HSE06": 3.05, "DD-PBE0": 3.0, "r²SCAN": 4.12, "PBEsol": 2.64, "PBEsol on the mesh": 2.96}, "core's_part_of_a_in_HSE06_MHz": -1.55, "axial_b_MHz": {"HSE06": 1.27, "DD-PBE0": 1.29, "r²SCAN": 1.7, "PBEsol": 2.19, "PBEsol on the mesh": 2.41}, "principal_values_in_HSE06_MHz": [5.59, 2.19, 1.37], "axis_of_b_in_HSE06": "0.37 -0.21 0.91", "quadrupole_coupling_eQVzz/h_MHz": {"HSE06": -1.09, "DD-PBE0": -1.09, "r²SCAN": -1.08, "PBEsol": -1.13, "PBEsol on the mesh": -1.17}, "η_in_HSE06": 0.06}, {"nucleus": "¹⁴N", "count": 2, "place_Å": "-2.34 4.95 -1.71", "from_the_nearest_atom_with_the_most_spin_Å": 2.91, "neighbours": "4 Al at 1.87 to 1.90 Å", "spin_on_each_atom": {"HSE06": 0.046, "DD-PBE0": 0.047, "r²SCAN": 0.053, "PBEsol": 0.063, "PBEsol on the mesh": 0.059}, "spin_in_its_sphere_in_HSE06": {"s": 0.002, "p": 0.035}, "isotropic_a_MHz": {"HSE06": 1.63, "DD-PBE0": 1.6, "r²SCAN": 2.13, "PBEsol": 1.0, "PBEsol on the mesh": 1.03}, "core's_part_of_a_in_HSE06_MHz": -1.26, "axial_b_MHz": {"HSE06": 1.36, "DD-PBE0": 1.37, "r²SCAN": 1.54, "PBEsol": 1.67, "PBEsol on the mesh": 1.59}, "principal_values_in_HSE06_MHz": [4.35, 0.28, 0.27], "axis_of_b_in_HSE06": "-0.52 0.85 0.01", "quadrupole_coupling_eQVzz/h_MHz": {"HSE06": 0.17, "DD-PBE0": 0.17, "r²SCAN": 0.2, "PBEsol": 0.26, "PBEsol on the mesh": 0.23}, "η_in_HSE06": 0.37}], "agreement_between_methods": {"about": "Each is against HSE06. The overlap is 1 − Σ|s − s′|/Σ(|s| + |s′|) over all atoms, and is 1 where their spins are the same. The counts and the mean are over the shells above that have a principal value of 5 MHz or more in HSE06, and the mean is of the changes' sizes, in the principal value whose axis lies nearest to that of HSE06's largest. DD-PBE0 has nearly HSE06's share of exact exchange in this host, so their agreement is little test.", "DD-PBE0": {"overlap_of_the_atoms'_spins": 1.0, "shells_with_the_same_sign_of_a": "6 of 6", "same_strongest_shell": true, "mean_change_in_the_largest_principal_value_percent": 1}, "r²SCAN": {"overlap_of_the_atoms'_spins": 0.94, "shells_with_the_same_sign_of_a": "5 of 5", "same_strongest_shell": true, "mean_change_in_the_largest_principal_value_percent": 12}, "PBEsol": {"overlap_of_the_atoms'_spins": 0.83, "shells_with_the_same_sign_of_a": "5 of 6", "same_strongest_shell": true, "mean_change_in_the_largest_principal_value_percent": 33}}, "host_crystal": {"space_group": "P6_3mc", "primitive_cell_Å": ["3.1071 0.0000 0.0000", "-1.5536 2.6908 0.0000", "0.0000 0.0000 4.9789"], "supercell_matrix": [[-4, 0, 0], [1, -2, 2], [2, 5, 0]], "nearest_image_Å": 12.4}, "run_times": ["a rough start in PBEsol or PBEsol+U, an HSE06 relaxation, and the couplings in HSE06 and then in the three other methods, and in PBEsol on a mesh, in VASP (160 atoms): 3,086 s on 16 vCPUs (Intel Xeon)."]}